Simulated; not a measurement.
{"formula": "CaHgF5", "space_group": "C2/c", "property": "effective masses", "method": {"name": "r²SCAN without spin–orbit coupling or phonons, as the bare bands' conductivity masses, averaged over each edge's carriers at 300 K", "program": "The DFT code and BoltzTraP2 26.3.1"}, "notes": ["A carrier's mass is the harmonic mean over directions.", "The distance to the next band is the least at one k-point, among the states within 0.1 eV of the edge.", "The masses are averaged over magnetic domains.", "The moments are held in their order, which a real crystal may have lost at 300 K. Another order, even of nearly the same energy, can halve or double a heavy mass.", "Values are capped at 50 mₑ. A heavier mass is only rough, and the interpolation's noise can make it far too light.", "The remaining notes are on the crystal's structure and ground state.", "r²SCAN can choose the wrong magnetic order, or give one to a crystal that really has none."], "caution": "Some of these results are doubtful; see the notes after them.", "values": {"electron_mass_mₑ": 8.6, "electron_masses_by_direction_mₑ": {"along b": 6.3, "along c": 10, "normal to the bc plane": 11}, "electron_density_of_states_mass_mₑ": 8.2, "effective_density_of_conduction_states_at_300_K_per_cm3": 5.9e+20, "distance_to_the_next_conduction_band_of_its_spin_eV": 0.0, "hole_mass_mₑ": 3.6, "hole_masses_by_direction_mₑ": {"along c": 1.6, "along b": 5.3, "normal to the bc plane": "over 50"}, "hole_density_of_states_mass_mₑ": 7.6, "effective_density_of_valence_states_at_300_K_per_cm3": 5.2e+20, "distance_to_the_next_valence_band_of_its_spin_eV": 0.18}, "structure": {"cell": {"a": 9.455, "b": 6.867, "c": 8.189, "beta": 115.65}, "sites": [["Ca", "4e", 0, 0.4644, 0.25], ["Hg", "4a", 0, 0, 0], ["F", "4e", 0, 0.1384, 0.25], ["F", "8f", 0.0059, 0.3167, 0.9663], ["F", "8f", 0.2382, 0.0124, 0.6243]], "relaxed_in": "r²SCAN", "starting_structure": "a calculated one from the Alexandria database"}, "ground_state": {"method": "r²SCAN", "program": "dft", "energy_above_hull_meV_per_atom": 84, "magnetic_order": "antiferromagnetic"}, "notes_on_the_results": {"notes": ["Holes: 1.55 mₑ along c, 5.30 along b and 1700 normal to the bc plane, with a harmonic mean of 3.59. Their density-of-states mass, with all bands and valleys, is 7.58 mₑ. At the edge's own wavevector, the next band of its spin lies 0.24 eV lower. Among the states within 0.1 eV of the edge, that vertical distance falls to about 0.18 eV.", "The gap of these bands, 0.33 eV, is well under HSE06's, 1.34, so their edges may be other states than the real ones, or have other shapes.", "The magnetic cell is twice as large as the crystal's primitive cell. That folds the bands, so the next band can be the same one, brought from another wavevector.", "The remaining notes are on the crystal's structure and ground state.", "In r²SCAN, a gap as narrow as this crystal's is often half the real one, or less."], "on_the_method": {"known_error": "We have no test on magnets or on bands as narrow as its electrons' and holes', whose masses depend strongly on the functional, and whose real carriers often hop as small polarons."}}, "run_times": {"this_property": ["r²SCAN single point with band energies, 5 runs (28 atoms, 192 k-points, spin-polarised): from 2.3 min (bands at 1 k-point) to 5.5 min (bands at 293 k-points) on 16 vCPUs (Intel Xeon), summing to 18 min.", "BoltzTraP2, band interpolation and Boltzmann transport (28 atoms, 12 bands, 314 irreducible k-points): 5 s on 4 vCPUs (AMD EPYC).", "Together these used 4.8 vCPU-hours."]}}